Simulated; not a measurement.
{"formula": "Cs2CO3", "space_group": "P2_1/c", "property": "relaxed structure and ground state", "method": {"name": "PBEsol", "program": "dft", "in_general": "The crystal is relaxed with density functional theory in a plane-wave PAW code, using PBEsol, a GGA functional, with spin. DFT starts from a learned potential's guess (PET-MAD or PET-OMat) where that lies near the starting structure, and from the starting structure too where the guess goes far. A few collinear magnetic orders are tried wherever a moment survives, and the relaxation keeps the starting symmetry unless such an order lowers it. All this is at 0 K, for perfectly ordered crystals, without zero-point energy, spin–orbit coupling, a Hubbard U or long-range dispersion forces."}, "structure": {"cell": {"a": 6.113, "b": 10.316, "c": 7.999, "beta": 96.12}, "sites": [["Cs", "4e", 0.2411, 0.216, 0.4809], ["Cs", "4e", 0.258, 0.5832, 0.3269], ["C", "4e", 0.25, 0.5819, 0.7332], ["O", "4e", 0.0827, 0.6326, 0.7954], ["O", "4e", 0.2431, 0.0383, 0.1836], ["O", "4e", 0.4245, 0.6507, 0.7168]], "relaxed_in": "PBEsol", "starting_structure": "a calculated one from the Materials Project", "before_relaxation": {"space_group": "P2_1/c", "cell": {"a": 6.166, "b": 10.399, "c": 7.989, "beta": 97.02}, "sites": [["Cs", "4e", 0.2385, 0.2163, 0.4773], ["Cs", "4e", 0.2582, 0.5834, 0.3183], ["C", "4e", 0.2542, 0.5803, 0.7367], ["O", "4e", 0.0982, 0.6262, 0.8141], ["O", "4e", 0.2415, 0.0364, 0.1774], ["O", "4e", 0.4234, 0.6504, 0.7154]]}}, "values": {"volume_Å3_per_atom": 20.9, "density_g_per_cm3": 4.31, "formation_energy_eV_per_atom": -1.811, "band_gap_eV": 3.42, "least_direct_gap_eV": 3.42, "magnetic_order": "none"}, "notes_on_the_results": {"notes": ["Relaxed Cs₂CO₃: space group P2_1/c, 24 atoms in the primitive cell, 20.90 Å³ per atom, 4.31 g/cm³", "Neighbours: Cs1 has 6 O at 2.94 to 3.21 Å [CsO₆ octahedron, angles 78 to 116°; 1 more O at 3.97 Å]. Cs2 has 8 O at 3.09 to 3.25 Å and 1 C at 3.26 Å [3 more C at 3.53 Å]. C has 3 O (1 at 1.29 and 2 at 1.30 Å) and 1 Cs at 3.26 Å. O1 has 1 C at 1.29 Å and 4 Cs at 2.94 to 3.21 Å. O2 has 1 C at 1.30 Å and 5 Cs at 3.00 to 3.13 Å. O3 has 1 C at 1.30 Å and 5 Cs at 3.04 to 3.25 Å. The shortest Cs–Cs distance is 3.88 Å.", "DFT ends in this structure both from the starting structure and from a learned potential's guess.", "Formation energy: −1.811 eV per atom, from bcc Cs (space group Im-3m), graphite (space group P6_3/mmc) and O₂ molecules.", "Magnetism: no moments survive from a start with parallel spins.", "Band gap (PBEsol): 3.42 eV, direct, at Γ."]}, "run_times": {"this_calculation": ["The learned potential PET-MAD, first guess at the structure, which DFT may not use (24 atoms): 13 s on 4 vCPUs (Intel Xeon).", "PBEsol single point, 2 runs (24 atoms, 24 k-points, spin-polarised): 39 to 40 s each on 4 vCPUs (Intel Xeon).", "PBEsol single point (24 atoms, 84 k-points): 11 s on 16 vCPUs (Intel Xeon).", "PBEsol relaxation (24 atoms, 24 k-points, 8 steps): 11 s on 16 vCPUs (AMD EPYC).", "PBEsol relaxation (24 atoms, 12 k-points, 5 steps): 17 s on 4 vCPUs (Intel Xeon).", "PBEsol single point with band energies (24 atoms, 24 k-points, bands at 75 k-points): 39 s on 16 vCPUs (Intel Xeon).", "PBEsol single point with band energies (24 atoms, 24 k-points, bands at 5 k-points): 16 s on 4 vCPUs (Intel Xeon).", "Together these used 25 vCPU-minutes."]}}